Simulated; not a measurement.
{"material": "amorphous Al₆₈P₁₄Si₁₁B₇ oxide", "nominal_atomic_percent": {"Al": 25.23, "B": 2.6, "O": 62.89, "P": 5.19, "Si": 4.08}, "how_its_cells_were_made": "The learned potential PET-MAD-S 1.6 cooled 6 melts of about 101 atoms (starting temperature 3300 to 3800 K) at 92 to 110 K/ps, with its pressure corrected to DFT's, to 45% of their starting temperature, and then to 300 K in a few ps. VASP, in r²SCAN+rVV10 without spin, then relaxed each glass's atoms and volume at 0 K. Springs kept the hot anions from pairing. So fast a quench leaves more disorder than a real glass has, and the composition may really crystallise or unmix.", "cell": "Number 1 of 6. One cell's values scatter about the glass's.", "atoms_in_the_cell": {"Al": 26, "B": 3, "O": 64, "P": 5, "Si": 4}, "structure": {"method": "A learned potential's quench, last relaxed in r²SCAN+rVV10 by our DFT code.", "cubic_cell_side_angstrom": 10.459, "positions_angstrom": {"Al": [[3.73, 5.36, 0.75], [7.85, 2.05, 2.02], [7.36, 5.54, 7.79], [5.64, 7.8, 7.45], [9.77, 6.58, 10.15], [2.79, 1.67, 9.33], [3.46, 7.11, 3.41], [5.01, 5.23, 5.5], [8.69, 8.28, 8.2], [5.03, 1.97, 3.25], [1.75, 9.53, 3.91], [6.44, 2.92, 6.09], [1.64, 8.46, 1.01], [9.51, 2.95, 7.52], [1.08, 5.52, 1.64], [5.76, 5.95, 2.32], [9.18, 9.61, 0.81], [0.53, 1.05, 1.65], [0.16, 0.22, 8.09], [4.7, 8.31, 0.16], [5.62, 3.11, 0.51], [3.27, 9.51, 8.78], [9.49, 9.15, 5.44], [2.71, 4.64, 7.85], [3.53, 2.54, 6.27], [0.78, 6.8, 4.51]], "B": [[5.43, 1.32, 8.38], [5.14, 5.03, 9.05], [3.12, 6.75, 6.27]], "O": [[2.77, 2.82, 8.01], [5.22, 2.78, 4.83], [4.92, 8.53, 8.91], [7.49, 7.29, 7.33], [5.3, 9.31, 6.33], [10.43, 6.25, 5.93], [5.89, 3.95, 9.4], [7.01, 9.28, 2.96], [5.42, 2.13, 7.32], [3.47, 2.34, 2.62], [9.14, 3.1, 9.2], [10.19, 2.6, 4.63], [2.99, 8.98, 7.12], [5.12, 0.23, 3.59], [5.11, 9.59, 1.31], [9.2, 0.41, 9.31], [9.97, 4.97, 0.57], [3.78, 5.15, 9.38], [0.81, 4.47, 7.67], [5.73, 6.04, 8.38], [6.66, 1.3, 9.13], [3.62, 0.77, 6.23], [3.24, 9.37, 4.76], [7.4, 9.58, 8.25], [9.85, 9.22, 7.2], [0.4, 5.87, 3.18], [2.85, 6.17, 2.05], [7.3, 6.73, 2.69], [8.39, 7.98, 4.59], [4.92, 8.14, 3.32], [6.53, 4.69, 6.31], [4.54, 6.85, 6.25], [8.14, 2.39, 6.29], [0.84, 6.98, 0.53], [9.21, 0.98, 1.64], [0.51, 8.58, 4.68], [7.75, 3.47, 0.92], [9.09, 8.41, 2.18], [2.98, 8.72, 10.37], [1.04, 2.77, 2.42], [1.72, 1.65, 0.42], [8.97, 0.22, 4.92], [2.43, 6.35, 7.33], [4.86, 5.76, 3.84], [10.13, 6.68, 8.33], [6.08, 1.92, 1.79], [2.27, 2.68, 5.03], [3.89, 2.56, 0.14], [0.51, 9.81, 0.99], [1.8, 0.16, 8.78], [0.05, 1.63, 7.17], [9.1, 8.22, 9.95], [8.16, 5.54, 9.54], [2.28, 8.47, 2.65], [2.55, 6.79, 4.96], [8.98, 4.76, 7.17], [7.78, 2.27, 3.75], [2.22, 4.29, 0.84], [1.16, 0.64, 3.44], [4.32, 0.65, 8.87], [5.04, 6.78, 0.87], [3.82, 4.33, 6.43], [5.14, 4.48, 1.52], [7.47, 10.08, 0.31]], "P": [[5.44, 9.46, 2.78], [3.85, 9.76, 6.1], [7.67, 0.12, 9.35], [10.31, 5.59, 7.26], [7.98, 8.03, 3.12]], "Si": [[1.19, 2.27, 3.99], [8.73, 4.17, 10.29], [8.82, 1.79, 4.88], [2.61, 2.76, 1.32]]}}, "density": {"method": "The volume that VASP's r²SCAN+rVV10 gave after the learned potential's quench.", "known_error": "It was 4% from the measured density (root mean square) in 45 oxide glasses and dense films.", "g_per_cm3": 2.94}, "thermal_conductivity": {"method": "Calculated by the harmonic theory of Allen and Feldman, in r²SCAN+rVV10 without spin, by our plane-wave PAW DFT code. That relaxed the cell's atoms again at its volume, to 0.003 eV/Å, and found its force constants by perturbation theory, at 500 eV and Γ. They were interpolated to 4×4×4 wavevectors, with the long-ranged forces of the Born charges. A mode's diffusivity sums its couplings to the others by the heat flux, and we gave that sum's delta function a Gaussian's standard deviation of 1.5 meV, which is four spacings of the lower half of the modes. The modes have Bose–Einstein statistics, and the structure is frozen at every temperature. Anharmonicity, the long free paths of sound waves, any electrons' heat and a film's interfaces are left out.", "known_error": "It usually reads low, and it failed its check on films. For about 55 bulk oxide glasses at room temperature, it gave a median 0.8 of the measured value, and 0.65 to 1.1 for eight in ten. About a quarter of those were measured as diffusivities, which we multiplied by our own heat capacities. For 19 oxide and nitride films the median was 0.8 too, but that range was 0.5 to 1.6, and it predicted the changes between one laboratory's films no better than assuming none. In–Zn and In–Ga–Zn oxides read 0.45 to 0.75, and no oxide of Hf or Zr could be checked. Other temperatures are nearly unchecked, and the cold values can be much lower still, as Si₃N₄'s was at 100 K.", "at_300_k_w_per_m_k": 1.19, "along_x_y_and_z_at_300_k_w_per_m_k": [1.2, 1.14, 1.24], "by_temperature_w_per_m_k": {"100 K": 0.49, "150 K": 0.75, "200 K": 0.945, "250 K": 1.09, "300 K": 1.19, "400 K": 1.33, "500 K": 1.41, "600 K": 1.45}}, "dielectric_response": {"method": "Perturbation theory in r²SCAN+rVV10 by our DFT code, on a shifted 2×2×2 mesh, with the ions' part from the harmonic modes at Γ. One soft mode can dominate that part in a cell.", "known_error": "These weren't themselves checked against measurements. In 356 oxide cells both constants were a median 2% above those of a method in VASP, whose static constant erred by about 25% against measured oxides. That one was 1.6 to 1.8 times too high for five of nine films with much La or Zr, and only 0.4 to 0.6 of the four highest measured constants, those of Nb₂O₅, SrTa₂O₆, LaLuO₃ and a bismuth borate.", "electronic_dielectric_constant": 2.63, "static_dielectric_constant": 7.42, "mean_born_charges_e": {"Al": 2.83, "B": 2.24, "O": -1.73, "P": 3.53, "Si": 3.19}}, "run_times": ["r²SCAN+rVV10 relaxation, perturbation theory with a field and Allen–Feldman sums in our DFT code (102 atoms): 366 s on 16 vCPUs (AMD EPYC)."]}